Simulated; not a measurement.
{"formula": "Pb2B2O5", "space_group": "P1", "property": "point defect", "of": {"defect": "Eu on Pb's site", "site": ["Pb", "1a", 0.6642, 0.4707, 0.6621]}, "method": {"name": "HSE06 supercell at one k-point, with the atoms held where r²SCAN left them after a search in PBEsol, and corrected for its size", "program": "VASP 6.6.1, with our DFT code for the band gap and the permittivities, and pydefect 0.10.1 for the correction", "known_error": "Levels of a 4f shell weren't checked against measurement, but in r²SCAN Eu's lay 1.1 and 2.9 eV nearer the valence band, in two crystals, than an empirical model of spectra puts them."}, "notes": ["Where Eu has a partly filled d or f shell, its levels are less sure, since its structures and spins come from semilocal functionals, and a hybrid too can misplace such a shell. Spin–orbit coupling is left out, though it is strong in the f shell of Eu.", "Each charge's spin was set by Hund's rule. Only the nearest neighbours are listed, so longer bonds may be left out.", "In such a compound of Pb, HSE06's gap may be too wide as well as too narrow, and the levels' depths err with it.", "The remaining notes are on the crystal's structure and ground state.", "The gap in r²SCAN is typically 20 to 30% too narrow, by our tests.", "With spin–orbit coupling a gap in r²SCAN is usually too narrow, so it needn't be nearer the real one than the gap without."], "caution": "Some of these results are doubtful; see the notes after them.", "structure": {"cell": {"a": 6.999, "b": 7.243, "c": 7.843, "alpha": 76.39, "beta": 76.63, "gamma": 73.66}, "sites": [["Pb", "1a", 0, 0, 0], ["Pb", "1a", 0.0168, 0.0841, 0.4871], ["Pb", "1a", 0.1926, 0.5564, 0.328], ["Pb", "1a", 0.566, 0.9541, 0.8559], ["Pb", "1a", 0.6642, 0.4707, 0.6621], ["Pb", "1a", 0.7514, 0.4872, 0.1711], ["B", "1a", 0.0431, 0.6396, 0.7983], ["B", "1a", 0.1895, 0.3099, 0.6991], ["B", "1a", 0.2023, 0.3453, 0.0069], ["B", "1a", 0.4906, 0.8596, 0.3942], ["B", "1a", 0.5234, 0.1634, 0.1583], ["B", "1a", 0.53, 0.1572, 0.4825], ["O", "1a", 0.0334, 0.2586, 0.0983], ["O", "1a", 0.0455, 0.1889, 0.7305], ["O", "1a", 0.0782, 0.5215, 0.6735], ["O", "1a", 0.117, 0.562, 0.9557], ["O", "1a", 0.305, 0.266, 0.8427], ["O", "1a", 0.3255, 0.2877, 0.5236], ["O", "1a", 0.3445, 0.3235, 0.1262], ["O", "1a", 0.4699, 0.9702, 0.2272], ["O", "1a", 0.4866, 0.6675, 0.4335], ["O", "1a", 0.5153, 0.9504, 0.5223], ["O", "1a", 0.614, 0.2102, 0.2933], ["O", "1a", 0.6627, 0.1712, 0.5965], ["O", "1a", 0.6709, 0.1463, 0.9938], ["O", "1a", 0.9023, 0.4318, 0.407], ["O", "1a", 0.9314, 0.8271, 0.7695]], "relaxed_in": "r²SCAN", "starting_structure": "a calculated one from the Materials Project"}, "values": {"host_band_gap_eV": 3.76, "stable_charges": [1, 0], "transition_levels": [{"charges": "+1/0", "above_valence_band_eV": 1.7, "below_conduction_band_eV": 2.06}]}, "ground_state": {"method": "r²SCAN", "program": "our DFT code", "energy_above_hull_meV_per_atom": 0, "magnetic_order": "none"}, "notes_on_the_results": {"notes": ["Charges from +3 to −1 were calculated, in a supercell of 108 atoms whose images lie 11.7 Å apart. There, at one mean-value k-point, away from Γ, VASP relaxed 19 defect structures with PBEsol, and then, with r²SCAN, the best at each charge that the defect held. A relaxation stops, often at its first step in the second functional, once it is predicted to gain under 4 meV more in the first or 8 meV in the second, and that gain is counted. One that runs out of steps may have up to 50 meV left. The size correction (after Kumagai and Oba) uses a static permittivity of 10.8 to 16.0 by axis. Of three sites it is on the one that is lowest at a charge of +1, by 0.00 and 0.09 eV in PBEsol. Its other charges were started only there, and on another site its levels may differ. Of the six sites that Pb has, only three were calculated.", "VASP then ran HSE06 on three of the defect's structures and on the perfect cell, with the atoms held. Those are the states that were stable in r²SCAN or might become so, with any other spin that lay lowest in PBEsol but that neither of the two could hold, and the hybrid hasn't tested any other charge. The valence-band top is the perfect cell's highest level, moved by r²SCAN's step from its k-point to the true top, and the gap of 3.8 eV is HSE06's by our DFT code. These values leave out spin–orbit coupling, which narrows the ground state's gap by 0.14 eV.", "As the Fermi level rises through the gap, the defect's charge goes from +1 to 0. (+1/0) lies 1.70 eV above the valence-band top and 2.06 eV below the conduction-band bottom. No negative state was found to be stable in the gap (though the crossing (0/−1) lies only 0.06 eV inside the conduction band).", "Counting from the valence-band top, the study from r²SCAN's energies, in the same gap, has (+1/0) at 1.77 eV; (0/−1) at 3.62 eV.", "At a charge of +1, with six unpaired electrons and 99% of the atoms' spin on one Eu, it has 6 O at 2.28 to 2.68 Å, where Pb had 3 O at 2.31 to 2.37 Å, and lies 0.3 Å off the site. At a charge of 0, with seven unpaired electrons and 99% of the atoms' spin on one Eu, it has 6 O at 2.38 to 2.85 Å, where Pb had 5 O at 2.31 to 3.05 Å.", "At a charge of +1, HSE06 leaves a force of 0.9 eV/Å, net of any in the perfect cell, on an atom, so that state might gain up to some tenths of an eV by relaxing."]}, "run_times": {"this_property": ["Our DFT code, r²SCAN single point (27 atoms, 36 k-points): 12 s on 16 vCPUs (AMD EPYC).", "Our DFT code, HSE06 single point with band energies (27 atoms, 18 k-points, bands at 4 k-points): 3.3 min on 16 vCPUs (AMD EPYC).", "Our DFT code, r²SCAN single point with band energies (27 atoms, 60 k-points, bands at 4 k-points): 17 s on 16 vCPUs (AMD EPYC).", "Our DFT code, r²SCAN DFPT Γ-point phonons, permittivity and Born charges with their ground state (27 atoms, 36 k-points, further k-points of its own for the field's response): 1.8 min on 16 vCPUs (AMD EPYC).", "pydefect, finite-size charge corrections, 21 runs: 1 to 3 s each on 4 vCPUs, summing to 51 s.", "Its runs, timed or not, include those on the perfect crystal, and the semilocal search for the defect's structures."]}}